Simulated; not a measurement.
{"formula": "Mn5P4", "space_group": "I4/m", "property": "orbital make-up of the electronic states", "method": {"name": "r²SCAN, with Löwdin's projections of the states", "program": "our DFT code", "known_error": "In our tests on 61 crystals, our DFT code and VASP agreed within 0.05 eV on a centre and 1 point on a share nine times in ten, but another choice of orbitals often changes a share by 10 to 60% of itself, and typically moves a centre by 0.1 eV, or by 0.3 for an early metal's d and 0.7 for a metal's p."}, "notes": ["Our DFT code projects the states on free atoms' orbitals, made orthogonal by Löwdin's method, and our own script averages over energy, so counts and shares are approximate.", "A shell's centre is the mean energy of the middle 80% of its filled states, over all its element's atoms, and its marks are the means around their 10% and 90% points. Its count includes its share of the bonds, so a formally empty shell has one too.", "Energies are from the Fermi level, and states are counted down to −12 eV, or −17 for P 3p. A shell may have gaps between its marks, so its centre is a mean and needn't be a level. Weight in a distant band can pull a mark far out, and the centre too.", "Densities of states are of both spins, and are converged to about 5%, except beside narrow peaks and in dips. Those at the Fermi level are averaged over about 0.1 eV, so beside a steep edge they take in its tail.", "The rest of the states lies in shells that aren't named, such as most elements' outer s, or in no orbital, as between the atoms. Most metals' empty p shells aren't projected on, so their neighbours' counts and shares take in part of that weight.", "The remaining notes are on the crystal's structure and ground state.", "r²SCAN can give a metal moments that are too large, or that the real one lacks, and can choose the wrong order.", "r²SCAN's large moments on Mn made several metals' volumes over 5% too large in our tests."], "values": {"filled_shells": {"Mn 3d": {"electrons_per_atom": 5.7, "centre_eV": -3.27, "lower_mark_eV": -5.3, "upper_mark_eV": -1.3}, "P 3p": {"electrons_per_atom": 3.9, "centre_eV": -4.07, "lower_mark_eV": -6.4, "upper_mark_eV": -1.5}}, "states_at_the_fermi_level_per_eV_per_atom": 0.57, "mean_states_per_eV_per_atom_in_ranges_from_the_fermi_level": {"−1.5 to 0 eV": 0.38, "−0.3 to 0 eV": 0.45, "0 to 0.3 eV": 0.67, "0 to 1.5 eV": 0.77}, "shares_at_the_fermi_level_percent": {"Mn 3d": 70, "P 3p": 21, "the rest": 9}, "states_at_the_fermi_level_per_eV_per_atom_of_its_element": {"Mn 3d": 0.72, "P 3p": 0.27}}, "structure": {"cell": {"a": 8.931, "c": 3.432}, "sites": [["Mn", "2a", 0, 0, 0], ["Mn", "8h", 0.2937, 0.3783, 0], ["P", "8h", 0.0603, 0.2583, 0]], "relaxed_in": "r²SCAN", "starting_structure": "a calculated one from the Alexandria database"}, "ground_state": {"method": "r²SCAN", "program": "our DFT code", "energy_above_hull_meV_per_atom": 52, "magnetic_order": "antiferromagnetic"}, "notes_on_the_results": {"notes": ["Within 1.5 eV of the Fermi level the density of states, per eV and atom and averaged over about 0.1 eV, is highest (1.10) at the upper end of that range. Within 1.5 eV of the Fermi level it is lowest (0.22) at −0.40 eV."]}, "run_times": {"this_property": ["Our DFT code, r²SCAN single point with density of states (18 atoms, 160 k-points, 1,216-point k-mesh for the density of states, spin-polarised): 69 s on 16 vCPUs (AMD EPYC)."]}}